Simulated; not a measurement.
{"formula": "ZnAl2O4", "space_group": "Fd-3m", "property": "the phonon spectrum, its stability, and the vibrational entropy and zero-point energy", "method": {"name": "harmonic phonons, starting from the crystal as relaxed in r²SCAN", "program": "dft", "settings": {"functional": "PBEsol"}, "run_in": "PBEsol", "as_run": ["The crystal was first relaxed again in that method, from 9.42 to 9.46 Å³ per atom.", "The LO–TO splitting is from Born charges and ε∞ found by perturbation theory with PBEsol."], "by_quantity": ["standard entropy: PBEsol, harmonic, at 298 K, on the crystal relaxed again in that", "heat capacity: PBEsol, harmonic, at constant volume, at 298 K, on the crystal relaxed again in that", "highest phonon at Γ without LO–TO splitting: PBEsol, harmonic, on the crystal relaxed again in that"], "in_general": "Force constants come from frozen waves, after relaxing the crystal again if the functional is another, and the LO–TO splitting from Born charges. Anharmonicity is left out, so a structure that heat keeps stable can have imaginary modes. Soft modes depend strongly on the cell, and therefore on the functional. Nine in ten simple crystals' entropies lie within 6% of measured ones (76 tests; CRC Handbook; Robie and Hemingway, 1995). The DFT code gives the forces and Born charges. Our own scripts find the force constants and frequencies at the calculated wavevectors. phonopy interpolates between them, and the scripts sum over its modes."}, "notes": ["Harmonic phonons with PBEsol, by frozen waves at 8 distinct wavevectors, interpolated by phonopy from a superlattice that is at least 22 Å across. The crystal was first relaxed again in that method, from 9.42 to 9.46 Å³ per atom. The LO–TO splitting is from Born charges and ε∞ found by perturbation theory with PBEsol.", "Dispersion: every mode's frequency in cm⁻¹ along three lines from Γ, in the reciprocal axes of the conventional cell, up to the wave that doubles the primitive cell. A point with * is interpolated. At ζ = 0 the modes have the field of a long wave along that line."], "values": {"has_no_imaginary_phonon_by_PBEsol": true, "lowest_optical_phonon_at_Γ_(negative_if_imaginary)_by_PBEsol_in_cm⁻¹": 188, "highest_phonon_at_Γ_without_the_LO_shift_by_PBEsol_in_cm⁻¹": 752, "lowest_phonon_among_the_waves_that_double_the_cell_(negative_if_imaginary)_by_PBEsol_in_cm⁻¹": 119, "most_imaginary_phonon_(negative_or_0_if_there_is_none)_by_PBEsol_in_cm⁻¹": 0, "top_of_the_phonon_spectrum_by_PBEsol_in_cm⁻¹": 804, "mean_phonon_frequency_by_PBEsol_in_cm⁻¹": 440, "ratio_of_the_lowest_phonon_gap's_upper_edge_to_its_lower_(1_if_there_is_no_gap)_by_PBEsol": 1, "zero-point_energy_by_PBEsol_in_meV_per_atom": 81.8, "vibrational_entropy_at_298_K_by_PBEsol_in_J/(K·mol_of_atoms)": 13.4, "harmonic_heat_capacity_at_298_K_by_PBEsol_in_J/(K·mol_of_atoms)": 17.1}, "structure": {"origin_choice": 2, "cell": {"a": 8.079}, "sites": [["Zn", "8a", 0.125, 0.125, 0.125], ["Al", "16d", 0.5, 0.5, 0.5], ["O", "32e", 0.2641, 0.2641, 0.2641]], "relaxed_in": "r²SCAN", "starting_structure": "a measured one from the Crystallography Open Database"}, "notes_on_the_results": {"notes": ["Structure in PBEsol: {\"group\": \"Fd-3m\", \"origin\": 2, \"cell\": {\"a\": 8.091}, \"sites\": [[\"Zn\", \"8a\", 0.125, 0.125, 0.125], [\"Al\", \"16d\", 0.5, 0.5, 0.5], [\"O\", \"32e\", 0.2639, 0.2639, 0.2639]]} Neighbours: Zn has 4 O at 1.95 Å [ZnO₄ tetrahedron]. Al has 6 O at 1.92 Å [AlO₆ octahedron, angles 83 to 97°]. O has 3 Al at 1.92 Å and 1 Zn at 1.95 Å. The shortest Al–Al distance is 2.86 Å, Zn–Al 3.35 Å and Zn–Zn 3.50 Å.", "Stability: no mode is imaginary at the wavevectors that were calculated, and the interpolation finds none between them, though it can miss a weak instability to a uniform strain.", "At Γ the optical modes are at 188 (×3), 213 (×3), 245 (×3), 355 (×3), 385 (×2), 410 (×2), 462 (×3), 474 (×3), 493 (×3), 532 (×3), 582 (×2), 636 (×3), 643 (×3), 655, 744 and 752 cm⁻¹. That is without the field of a longitudinal wave, with which the highest is 804 cm⁻¹. No mode elsewhere is higher.", "On the zone's boundary, where a wave doubles the cell, the lowest mode at each point is 119 cm⁻¹ at L and 149 cm⁻¹ at X. The softest has 45% of its kinetic energy on Zn, 28% on O and 27% on Al, and moves the atoms mostly across the wavevector.", "The spectrum has no gap wider than 6 cm⁻¹.", "The mean frequency is 440 cm⁻¹. By element it is 201 for Zn, 421 for Al and 509 for O. At 298 K the root-mean-square displacement along one axis is 0.066 Å for Zn, 0.059 Å for Al and 0.063 Å for O.", "The zero-point energy is 81.8 meV per atom, and the vibrational free energy, with it, is 66 meV per atom at 298 K, 0 at 600 K and −141 at 1000 K. At 298 K the entropy is 13.4 and the heat capacity at constant volume 17.1 J/(K·mol of atoms), which is 69% of 3R. These leave out anharmonicity and thermal expansion.", "Along (ζ, 0, 0), ζ = 0: 0 (×3), 188 (×3), 213 (×2), 223, 245 (×3), 355 (×3), 385 (×2), 410 (×2), 462 (×3), 474 (×2), 493 (×3), 515, 532 (×2), 582 (×2), 603, 636 (×3), 643 (×2), 655, 744, 752, 804; ζ = 1/2: 102 (×2), 150, 174 (×2), 182, 224 (×2), 242, 268, 274 (×2), 343, 381 (×2), 386, 388, 404, 444, 456 (×2), 456 (×2), 487, 488 (×2), 507, 521, 557 (×2), 564, 569, 593, 612 (×2), 620, 647 (×2), 688, 739, 750, 772; ζ = 1: 149 (×2), 160 (×2), 189 (×2), 221 (×2), 310 (×2), 331 (×2), 349 (×2), 371 (×2), 395 (×2), 432 (×2), 441 (×2), 492 (×2), 493 (×2), 521 (×2), 533 (×2), 600 (×2), 602 (×2), 620 (×2), 644 (×2), 697 (×2), 745 (×2).", "Along (ζ, ζ, 0), ζ = 0: as above; ζ = 1/2: 108, 138, 162, 165, 178, 191, 219, 255, 256, 263, 274, 327, 336, 371, 381, 402, 402, 422, 435, 439, 442, 453, 466, 486, 493, 496, 496, 530, 544, 551, 553, 579, 588, 607, 613, 620, 628, 647, 700, 738, 750, 773; ζ = 1: 149 (×2), 160 (×2), 189 (×2), 221 (×2), 310 (×2), 331 (×2), 349 (×2), 371 (×2), 395 (×2), 432 (×2), 441 (×2), 492 (×2), 493 (×2), 521 (×2), 533 (×2), 600 (×2), 602 (×2), 620 (×2), 644 (×2), 697 (×2), 745 (×2).", "Along (ζ, ζ, ζ), ζ = 0: as above; ζ = 1/4: 75 (×2), 149, 173 (×2), 187, 218 (×2), 240, 252, 272 (×2), 358 (×2), 371, 391 (×2), 423 (×2), 454, 460, 469 (×2), 476 (×2), 496 (×2), 533 (×2), 541, 574 (×2), 583, 620, 621 (×2), 638 (×2), 689, 739, 752, 799; ζ = 1/2: 119 (×2), 150 (×2), 176, 209, 220 (×2), 235, 321 (×2), 333, 335 (×2), 388, 392, 400 (×2), 441, 441 (×2), 472 (×2), 481 (×2), 492 (×2), 551 (×2), 552 (×2), 560, 565, 617 (×2), 625 (×2), 630, 699, 737, 751, 793."]}, "run_times": {"this_calculation": ["PBEsol single point, 50 runs: from 1 s (14 atoms, 4×4×4 k-mesh) to 33 s (56 atoms, 16 k-points) on 4 vCPUs (AMD EPYC), summing to 18 min.", "PBEsol relaxation (14 atoms, 4×4×4 k-mesh, 5 steps): 12 s on 4 vCPUs (AMD EPYC).", "PBEsol single point with band energies, 3 runs (14 atoms, 4×4×4 k-mesh): from 1 s (bands at 9 k-points) to 4 s (bands at 32 k-points) on 4 vCPUs (AMD EPYC), summing to 7 s.", "PBEsol DFPT permittivity and Born charges with their ground state (14 atoms, 4×4×4 k-mesh, 4×4×4 k-mesh for the field's response in a reduced basis): 70 s on 4 vCPUs (AMD EPYC).", "phonopy, phonon spectrum and thermal properties from given force constants (14 atoms): 4 s on 4 vCPUs (AMD EPYC).", "phonopy, phonon dispersion from given force constants (14 atoms): 2 s on 4 vCPUs (AMD EPYC).", "Together these used 77 vCPU-minutes."]}}